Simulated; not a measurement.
{"title": "First ligand exchange, on hydroxylated monoclinic HfO₂(-111), with 2.3 terminal OH and 2.3 bridging OH per nm²: SiH₃Me binds at O–H and loses H as H₂", "sort": "first ligand exchange", "process": "Steps of this sort occur in a precursor's half-cycle of atomic layer deposition. These molecules and this surface are one of many combinations that were calculated for comparison, and need not be a working process.", "equation": "O–H* + SiH₃Me → O–SiH₂Me* + H₂", "notation": "A star marks what is bound to the surface. Me is methyl.", "surface": "hydroxylated monoclinic HfO₂(-111), with 2.3 terminal OH and 2.3 bridging OH per nm²", "molecules": ["SiH₃Me, methylsilane", "H₂, hydrogen"], "series": [{"series": "on several surfaces: SiH₃Me binds at X–H and loses H as H₂", "what_changes": "the surface", "here": "hydroxylated monoclinic HfO₂(-111), with 2.3 terminal OH and 2.3 bridging OH per nm²"}, {"series": "on hydroxylated monoclinic HfO₂(-111), with 2.3 terminal OH and 2.3 bridging OH per nm²: SiMeL₃ binds at O–H and loses L as HL", "what_changes": "the ligand L", "here": "H"}, {"series": "on hydroxylated monoclinic HfO₂(-111), with 2.3 terminal OH and 2.3 bridging OH per nm²: a precursor of Si binds at O–H and loses H as H₂", "what_changes": "the rest of the precursor", "here": "SiH₃Me"}], "method": {"slab": "The slab was cut from the bulk crystal, with 3 trilayers, of which the lowest is held. Water was split on it, at places that were sought with the learned potential PET-MAD and ranked in r²SCAN+rVV10. Its back has the same ending, which is held too. The cell has r²SCAN+rVV10's own lattice constants. A terminal OH can lean over to bridge two Hf at almost no change of energy, so an adsorbate can move it. On the like face of ZrO₂ every OH is bridging. For this record DFT relaxed all but the 45 held atoms of the slab's 126 (Hf₃₆H₁₂O₇₈), in a periodic cell of 11.87 by 12.09 Å at 114° (1.31 nm²) that is 30 Å high. Any DFT that went into making the slab beforehand, as for its lattice constants, was done in our DFT code, another plane-wave PAW code.", "dft": "Plane-wave PAW DFT in VASP 6.6.1, with a cutoff of 500 eV, the Γ point alone, Gaussian smearing of 0.01 eV and a dipole correction. Each gas is one molecule in a box, at the same cutoff. The PAW datasets are VASP's C_GW_new, H_GW, Hf_sv_GW, O_GW_new and Si, whose projectors are applied in real space on slabs. Structures were converged on r²SCAN+rVV10's own forces, to 0.03 eV/Å unless a doubt says otherwise, by our optimiser, in which a learned potential only chooses the next point. Each energy is then a single point from a fresh start, with its total moment held at a whole number. Where a closed shell on a slab had orbitals that polarise easily, or a narrow gap, a start with opposed moments was tried too, and a triplet if that won, if the gap was narrow or, in r²SCAN+rVV10, if one atom had filled and empty levels close together. A molecule with a small gap was tried at other total moments. Other methods began from r²SCAN+rVV10's moments, and on a slab kept an open shell's total. The lowest state is given, and that search can miss a lower one. The values in HSE06-D3(BJ), rev-vdW-DF2 and RPBE are such single points on r²SCAN+rVV10's structures, and not those methods' own minima or saddles. RPBE has no dispersion term, so can put a state that dispersion binds, as it does a large adsorbed molecule, far too high. Short launches in RPBE start each run, seed its spins, and print the charges of r²SCAN+rVV10's orbitals, which they then hold still. Their energies and forces, of which VASP can warn, aren't used.", "search": "Paths were searched with the potential PET-MAD (PET-MAD-S 1.6, learned from r²SCAN without spin), with D3(BJ) added. From 16 choices of reacting atoms it relaxed 224 poses with the bonds half made, tried to climb from 34 of them to saddles, and drove the bonds from 20 other starts, and found 45 paths, repeats included. The choices were of these sorts: at an OH bonded to one Hf, with that group's own hydrogen; at an OH bonded to two Hf, with that group's own hydrogen; at an OH bonded to two Hf, with the proton of a neighbour, an OH bonded to one Hf; at an OH bonded to one Hf, with the proton of a neighbour, an OH bonded to two Hf; at an O atom bonded to three Hf, with the proton of a neighbour, an OH bonded to two Hf; at an O atom bonded to three Hf, with the proton of a neighbour, an OH bonded to one Hf. A second learned potential made 191 further searches for saddles and relaxed 200 poses of the adsorbed gas. The path that is given began as the second potential's proposal. 10 of the lowest paths were then tried in DFT. Each saddle has a negative curvature in DFT, and was followed down on both sides. A lower path, or another reaction altogether, may exist. Any barrier between the gas and the path's start wasn't searched for in DFT.", "zero_point_terms": "They are harmonic, from the vibrations of 11 atoms at and around the reacting bonds, with all the others held. Each is for r²SCAN+rVV10's own states, and needn't suit a method whose value is between others. DFT's are from central differences of 0.03 Å, which soften the turning of an X–H, so that a free H₂'s or HF's reads up to about 200i cm⁻¹. "}, "known_errors": ["This sort of step missed our check against measurements. Against 4 measured apparent activation energies, of silanes with silica's OH and of water with Al–CH₃, with zero-point terms added, r²SCAN+rVV10 was off by 0.27 eV on average (31% of their mean size), and too low in 2. On the same structures the error was 0.26 eV (30%) in HSE06-D3(BJ), 0.28 eV (33%) in rev-vdW-DF2, 0.48 eV (56%) in RPBE. Of 5 differences over 0.3 eV between those cases, r²SCAN+rVV10 had the right sign in 3, and was off by 0.45 eV (55%) on average. One reference was measured in supercritical CO₂, and one is our slope through two measured rates. No barrier of a metal precursor, or on a nitride, was checked. As a rough test of energies, one molecule's ligand exchanges in r²SCAN+rVV10 released this share of a whole cycle's measured heat, which includes the film's condensation: 72% for Al₂O₃. These checks, and any counts of repeated searches, are from calculations in our DFT code, another code. On our DFT code's structures for 81 cases, VASP's barriers and energies differed from that code's by a mean 0.016 eV in r²SCAN+rVV10 (1.4% of their mean size), by 0.009 eV or less in HSE06-D3(BJ) and RPBE (under 1%), and by 0.031 eV in rev-vdW-DF2 (3%). In the 38 quickest of 64 cases that were repeated whole, r²SCAN+rVV10's values differed by a median 0.013 eV (1%). But three of those searches ended with another path or site, and had values up to fourfold, or 1.5 eV, apart.", "In 97 random steps of this kind, searched with one potential, a second search with twice the tries found a path more than 0.1 eV lower, or one with no barrier, in 16, where barriers averaged 0.9 eV. Three slower ones hadn't ended, and neither search can find a mechanism that wasn't among its routes.", "In our DFT code, a finer k-mesh moved barriers and reaction energies by under 0.01 eV on average (under 1%), and by 0.17 eV at most.", "Energies are electronic ones, extrapolated to no smearing, with no zero-point, thermal or entropy terms and no spin–orbit coupling. They hold for this slab and coverage, and the slab's size wasn't varied for this case."], "reacting_bonds": {"site_and_mechanism": "at an OH bonded to one Hf, with that group's own hydrogen", "bonds_to_form": ["H124–H128", "Si127–O121"], "bonds_to_break": ["O121–H124", "Si127–H128"]}, "outcome": "Two saddles were found on the path.", "values": [{"quantity": "barrier", "definition": "The energy of saddle 1 less that of the adsorbed complex. It's the path's largest rise from a minimum to a later saddle. The path itself starts 0.21 eV above the latter, and no barrier between those two was calculated.", "eV": {"r²SCAN+rVV10": 0.76, "HSE06-D3(BJ)": 0.79, "rev-vdW-DF2": 0.75, "RPBE": 0.79}, "agreement": "The slab's 3 methods with dispersion span 0.04 eV, or 5% of r²SCAN+rVV10's value.", "zero_point_term_to_add_eV": {"r²SCAN+rVV10": 0.0}}, {"quantity": "saddle's energy from the gas", "definition": "The energy of saddle 1 less that of the reactants apart. It's negative where the saddle lies below the gas's level.", "eV": {"r²SCAN+rVV10": 0.12, "HSE06-D3(BJ)": 0.09, "rev-vdW-DF2": 0.23, "RPBE": 1.0}, "agreement": "The slab's 3 methods with dispersion agree on the sign, and span 0.14 eV, or 117% of r²SCAN+rVV10's value. RPBE, without dispersion, has the same sign as r²SCAN+rVV10.", "zero_point_term_to_add_eV": {"r²SCAN+rVV10": 0.05}}, {"quantity": "reverse barrier", "definition": "The energy of saddle 1 less that of the path's end. It's the largest such rise on the way back from the path's end.", "eV": {"r²SCAN+rVV10": 1.4, "HSE06-D3(BJ)": 1.39, "rev-vdW-DF2": 1.37, "RPBE": 1.42}, "agreement": "The slab's 3 methods with dispersion span 0.03 eV, or 2% of r²SCAN+rVV10's value.", "zero_point_term_to_add_eV": {"r²SCAN+rVV10": 0.12}}, {"quantity": "largest rise", "definition": "Each method's own largest rise from one state to a later one, between the reactants and the products, among the states that it calculated. In r²SCAN+rVV10 it's from the adsorbed complex to saddle 1.", "eV": {"r²SCAN+rVV10": 0.76, "HSE06-D3(BJ)": 0.79, "rev-vdW-DF2": 0.75, "RPBE": 1.0}, "agreement": "The slab's 3 methods with dispersion span 0.04 eV, or 5% of r²SCAN+rVV10's value.", "zero_point_term_to_add_eV": {"r²SCAN+rVV10": 0.0}}, {"quantity": "adsorption energy", "definition": "The energy of the adsorbed complex less that of the reactants apart. It's negative where the gas binds, before it reacts. Only places near the reacting sites were searched.", "eV": {"r²SCAN+rVV10": -0.64, "HSE06-D3(BJ)": -0.7, "rev-vdW-DF2": -0.53, "RPBE": 0.22}, "agreement": "The slab's 3 methods with dispersion agree on the sign, and span 0.17 eV, or 27% of r²SCAN+rVV10's value. RPBE, without dispersion, has the opposite sign to r²SCAN+rVV10.", "zero_point_term_to_add_eV": {"r²SCAN+rVV10": 0.06}}, {"quantity": "reaction energy", "definition": "The energy of the products apart less that of the reactants apart. It's negative where the step releases energy. The surface after was relaxed from this path's end, and may not be in its lowest form.", "eV": {"r²SCAN+rVV10": -1.07, "HSE06-D3(BJ)": -1.08, "rev-vdW-DF2": -0.97, "RPBE": -0.45}, "agreement": "The slab's 3 methods with dispersion agree on the sign, and span 0.11 eV, or 10% of r²SCAN+rVV10's value. RPBE, without dispersion, has the same sign as r²SCAN+rVV10.", "zero_point_term_to_add_eV": {"r²SCAN+rVV10": -0.17}}, {"quantity": "reaction energy to the lowest product found", "definition": "The same equation's energy, to the lowest product of a separate search over sites and conformers, which a learned potential proposed and DFT relaxed. No path to that product was calculated. This case's series take this value. Its route or site, before it relaxed: at an O atom bonded to three Hf, with the proton of a neighbour, an OH bonded to one Hf. In it O109 is bonded to Si127, Hf100, Hf107 and Hf97; O121 is bonded to Si127 and Hf97; Si127 is bonded to H129, O121, O109, H130, C131 and Hf97. It's the lower of the two in r²SCAN+rVV10, but in RPBE the product of the plain reaction energy lies lower.", "eV": {"r²SCAN+rVV10": -1.39, "HSE06-D3(BJ)": -1.49, "rev-vdW-DF2": -1.14, "RPBE": -0.3}, "agreement": "The slab's 3 methods with dispersion agree on the sign, and span 0.35 eV, or 25% of r²SCAN+rVV10's value. RPBE, without dispersion, has the same sign as r²SCAN+rVV10."}, {"quantity": "reaction energy before anything leaves", "definition": "The energy of the path's end less that of the reactants apart.", "eV": {"r²SCAN+rVV10": -1.28, "HSE06-D3(BJ)": -1.3, "rev-vdW-DF2": -1.14, "RPBE": -0.42}, "agreement": "The slab's 3 methods with dispersion agree on the sign, and span 0.16 eV, or 13% of r²SCAN+rVV10's value. RPBE, without dispersion, has the same sign as r²SCAN+rVV10.", "zero_point_term_to_add_eV": {"r²SCAN+rVV10": -0.07}}, {"quantity": "desorption energy of what leaves", "definition": "The energy of the products apart less that of the path's end. It includes the surface's relaxation afterwards, and no barrier to it was searched for.", "eV": {"r²SCAN+rVV10": 0.22, "HSE06-D3(BJ)": 0.22, "rev-vdW-DF2": 0.17, "RPBE": -0.03}, "agreement": "The slab's 3 methods with dispersion agree on the sign, and span 0.05 eV, or 23% of r²SCAN+rVV10's value.", "zero_point_term_to_add_eV": {"r²SCAN+rVV10": -0.11}}], "rate_constants": {"about": "log₁₀ of rates in s⁻¹ over one saddle at one site, by harmonic transition-state theory. Each takes its method's energies, and r²SCAN+rVV10's quantum vibrations of the atoms that the zero-point terms cover, with those under 50 cm⁻¹ raised to that. The spread is that of the methods with dispersion. It isn't the whole error, since tunnelling, other paths, anharmonic motion and the other atoms' entropy are left out. None is given where a barrier is too low for the theory, or from a molecule that the method binds by under 3kT. They haven't been checked against measurements, and aren't rates of growth or etching.", "tables": [{"of": "From the gas over saddle 1. It's for a free site and an ideal gas at 1 Torr, and holds while adsorbed molecules mostly desorb again. None is given where they would mostly fill the site.", "rates": [{"celsius": 100, "log10_per_second": {"r²SCAN+rVV10": -0.8, "HSE06-D3(BJ)": -0.5, "rev-vdW-DF2": -2.3, "RPBE": -12.7}, "spread_in_decades": 1.8}, {"celsius": 200, "log10_per_second": {"r²SCAN+rVV10": -0.3, "HSE06-D3(BJ)": 0.0, "rev-vdW-DF2": -1.4, "RPBE": -9.7}, "spread_in_decades": 1.4}, {"celsius": 300, "log10_per_second": {"r²SCAN+rVV10": 0.1, "HSE06-D3(BJ)": 0.3, "rev-vdW-DF2": -0.8, "RPBE": -7.7}, "spread_in_decades": 1.1}, {"celsius": 400, "log10_per_second": {"r²SCAN+rVV10": 0.4, "HSE06-D3(BJ)": 0.6, "rev-vdW-DF2": -0.4, "RPBE": -6.2}, "spread_in_decades": 1.0}]}, {"of": "From the adsorbed complex over saddle 1. The molecule can desorb instead, so this doesn't rank gases by how readily they react.", "rates": [{"celsius": 100, "log10_per_second": {"r²SCAN+rVV10": 2.5, "HSE06-D3(BJ)": 2.2, "rev-vdW-DF2": 2.6, "RPBE": null}, "spread_in_decades": 0.4}, {"celsius": 200, "log10_per_second": {"r²SCAN+rVV10": 4.7, "HSE06-D3(BJ)": 4.4, "rev-vdW-DF2": 4.8, "RPBE": null}, "spread_in_decades": 0.4}, {"celsius": 300, "log10_per_second": {"r²SCAN+rVV10": 6.1, "HSE06-D3(BJ)": 5.9, "rev-vdW-DF2": 6.2, "RPBE": null}, "spread_in_decades": 0.3}, {"celsius": 400, "log10_per_second": {"r²SCAN+rVV10": 7.1, "HSE06-D3(BJ)": 6.9, "rev-vdW-DF2": 7.1, "RPBE": null}, "spread_in_decades": 0.2}]}, {"of": "Backwards from the path's end over saddle 1. The molecule can desorb instead, so this doesn't rank gases by how readily they react.", "rates": [{"celsius": 100, "log10_per_second": {"r²SCAN+rVV10": -8.2, "HSE06-D3(BJ)": -8.0, "rev-vdW-DF2": null, "RPBE": null}}]}]}, "notes": ["HSE06-D3(BJ)'s exact exchange is on VASP's coarser grid (PRECFOCK = Fast). "], "states": {"about": "All of these are r²SCAN+rVV10's, unless a key names another method. An atom's number is its place in the cell, and a bonded neighbour is any atom within about 1.3 times the sum of the covalent radii, which at a saddle can be a mere contact. Energies count from the surface before the step, with any arriving gas far away. An imaginary wavenumber is from DFT's curvature along a direction that the optimiser's model gave, so its size is roughly a lower limit. Stiff vibrations are the harmonic ones above 1300 cm⁻¹, of the atoms around the reacting bonds alone. A slab's gap and edges are those of the whole thin slab at its k-points, surface states and underside included, so they aren't the material's own. Where a molecule has no bound empty level, its LUMO is a state of its box. The dipole is the whole cell's, and is positive where its positive end is on top. Bader's charges are from VASP's smooth valence density, in basins that critic2 found, and in tests lay up to 0.23 e from those of our DFT code (about 6% of Si's, and 10% of H's). ", "in_order": [{"state": "the surface before the step", "is": "a minimum", "lengths_Å": {"O121–H124": 0.96}, "stiff_vibrations_per_cm": [3812], "bonded_neighbours_Å": {"O121": "H124 0.96, Hf97 2.04", "H124": "O121 0.96"}, "bader_charges_e": {"O121": -1.29, "H124": 0.62}, "gap_eV": {"r²SCAN+rVV10": 4.84, "HSE06-D3(BJ)": 5.93}, "band_edges_from_the_vacuum_eV": {"r²SCAN+rVV10": {"highest_filled": -7.02, "lowest_empty": -2.18}, "HSE06-D3(BJ)": {"highest_filled": -7.75, "lowest_empty": -1.82}}, "dipole_e_Å": 0.01}, {"state": "the arriving gas", "is": "a molecule of SiCH₆", "lengths_Å": {"Si127–H128": 1.48}, "stiff_vibrations_per_cm": [1450, 1450, 2213, 2215, 2215, 3028, 3112, 3113], "bonded_neighbours_Å": {"Si127": "H130 1.48, H128 1.48, H129 1.48, C131 1.87", "H128": "Si127 1.48"}, "bader_charges_e": {"Si127": 2.63, "H128": -0.66}, "homo_lumo_gap_eV": {"r²SCAN+rVV10": 8.03, "HSE06-D3(BJ)": 8.33}}, {"state": "the adsorbed complex", "is": "a minimum off the path, the lowest that was found with the gas whole, which may lie at another site", "energy_eV": -0.64, "lengths_Å": {"Si127–H128": 1.49, "H130–Hf101": 2.34, "H128–Hf108": 2.64}, "bonded_neighbours_Å": {"Hf101": "O80 2.00, O105 2.10, O113 2.12, O95 2.13, O111 2.16, O89 2.24, H130 2.34", "Hf108": "O82 2.00, O95 2.05, O87 2.14, O115 2.14, O110 2.15, O113 2.23", "Si127": "H129 1.48, H128 1.49, H130 1.50, C131 1.86", "H128": "Si127 1.49", "H130": "Si127 1.50, Hf101 2.34"}, "bader_charges_e": {"Hf101": 2.62, "Hf108": 2.65, "Si127": 2.65, "H128": -0.66, "H130": -0.67, "sum over the atoms from the gas": 0.04}, "gap_eV": {"r²SCAN+rVV10": 4.83, "HSE06-D3(BJ)": 5.92}, "dipole_e_Å": 0.19, "other_bonds_since_the_reactants": "Hf101–H130 formed"}, {"state": "the path's start", "is": "a minimum", "energy_eV": -0.43, "lengths_Å": {"H124–H128": 3.41, "Si127–O121": 3.95, "O121–H124": 0.97, "Si127–H128": 1.5}, "other_bonds_since_the_reactants": "Hf107–O121 formed"}, {"state": "saddle 1", "is": "a saddle", "energy_eV": 0.12, "lengths_Å": {"H124–H128": 2.24, "Si127–O121": 2.3, "O121–H124": 0.97, "Si127–H128": 1.52}, "angles_deg": {"O121–H124–H128": 91, "Si127–H128–H124": 84, "H124–O121–Si127": 95, "H128–Si127–O121": 77}, "bonded_neighbours_Å": {"O121": "H124 0.97, Hf97 2.13", "H124": "O121 0.97", "Si127": "H130 1.50, H129 1.51, H128 1.52, C131 1.86, Hf97 3.37", "H128": "Si127 1.52"}, "bader_charges_e": {"O121": -1.33, "H124": 0.62, "Si127": 2.69, "H128": -0.68}, "gap_eV": {"r²SCAN+rVV10": 4.64, "HSE06-D3(BJ)": 5.59}, "dipole_e_Å": 0.06, "other_bonds_since_the_reactants": "Hf97–Si127 formed"}, {"state": "intermediate 1", "is": "a minimum", "energy_eV": -0.21, "lengths_Å": {"H124–H128": 2.18, "Si127–O121": 1.79, "O121–H124": 0.97, "Si127–H128": 1.61}, "other_bonds_since_the_reactants": "Hf101–H128 and Hf108–H129 formed"}, {"state": "saddle 2", "is": "a saddle", "energy_eV": 0.05, "lengths_Å": {"H124–H128": 1.78, "Si127–O121": 1.7, "O121–H124": 0.99, "Si127–H128": 2.27}, "angles_deg": {"O121–H124–H128": 118, "Si127–H128–H124": 62, "H124–O121–Si127": 102, "H128–Si127–O121": 73}, "bonded_neighbours_Å": {"O121": "H124 0.99, Si127 1.70, Hf97 2.31", "H124": "O121 0.99", "Si127": "H129 1.49, H130 1.51, O121 1.70, C131 1.85", "H128": "Hf101 1.99"}, "bader_charges_e": {"O121": -1.49, "H124": 0.66, "Si127": 2.79, "H128": -0.59}, "gap_eV": {"r²SCAN+rVV10": 3.99, "HSE06-D3(BJ)": 4.87}, "dipole_e_Å": 0.19, "other_bonds_since_the_reactants": "Hf101–H128 formed"}, {"state": "the path's end", "is": "a minimum", "energy_eV": -1.28, "lengths_Å": {"H124–H128": 0.76, "Si127–O121": 1.63, "O121–H124": 2.33, "Si127–H128": 4.2}, "stiff_vibrations_per_cm": [1437, 1453, 2070, 2175, 3008, 3089, 3098, 4169], "bonded_neighbours_Å": {"O121": "Si127 1.63, Hf97 1.99", "H124": "H128 0.76", "Si127": "H129 1.49, H130 1.51, O121 1.63, C131 1.86", "H128": "H124 0.76"}, "bader_charges_e": {"O121": -1.48, "H124": 0.07, "Si127": 2.83, "H128": -0.06}, "gap_eV": {"r²SCAN+rVV10": 4.69, "HSE06-D3(BJ)": 5.75}, "dipole_e_Å": 0.09}, {"state": "the surface after the step", "is": "a minimum", "lengths_Å": {"Si127–O121": 1.62}, "stiff_vibrations_per_cm": [1437, 1453, 2024, 2182, 3011, 3093, 3101], "bonded_neighbours_Å": {"O121": "Si127 1.62, Hf97 1.99", "Si127": "H129 1.49, H130 1.51, O121 1.62, C131 1.86"}, "bader_charges_e": {"O121": -1.47, "Si127": 2.83}, "gap_eV": {"r²SCAN+rVV10": 4.66, "HSE06-D3(BJ)": 5.72}, "band_edges_from_the_vacuum_eV": {"r²SCAN+rVV10": {"highest_filled": -6.77, "lowest_empty": -2.12}, "HSE06-D3(BJ)": {"highest_filled": -7.48, "lowest_empty": -1.76}}, "dipole_e_Å": 0.06}, {"state": "the leaving gas", "is": "a molecule of H₂", "lengths_Å": {"H124–H128": 0.74}, "stiff_vibrations_per_cm": [4385], "bonded_neighbours_Å": {"H124": "H128 0.74", "H128": "H124 0.74"}, "bader_charges_e": {"H124": 0.0, "H128": 0.0}, "homo_lumo_gap_eV": {"r²SCAN+rVV10": 10.86, "HSE06-D3(BJ)": 11.46}}]}, "structures": {"about": "Positions in Å of the reacting groups and the atoms that hold them, with the vacuum along +z. The slab is periodic in its plane, so two bonded atoms may be printed a cell apart. The minima and saddles are r²SCAN+rVV10's.", "the path's start": "Hf97 8.35 9.39 14.73; Hf101 5.17 10.59 14.87; Hf107 11.16 10.84 15.19; O121 9.29 10.43 16.43; H124 8.86 11.20 16.84; Si127 5.88 9.51 18.21; H128 5.52 10.59 17.24; H129 5.14 8.27 17.87; H130 7.34 9.27 18.09; C131 5.42 10.11 19.91; H132 5.66 9.36 20.67; H133 5.97 11.02 20.17; H134 4.35 10.33 19.98", "saddle 1": "Hf97 8.31 9.39 14.75; Hf101 5.16 10.59 14.86; Hf107 11.25 10.84 15.10; O121 8.54 10.33 16.65; H124 8.17 11.21 16.75; Si127 6.84 9.26 17.77; H128 6.11 10.38 17.05; H129 5.64 8.37 18.00; H130 7.78 8.20 17.27; C131 7.40 9.89 19.44; H132 7.75 9.05 20.05; H133 8.21 10.61 19.34; H134 6.56 10.36 19.96", "saddle 2": "Hf97 8.25 9.33 14.68; Hf101 5.12 10.60 14.98; Hf107 11.26 10.83 15.05; O121 7.89 9.75 16.92; H124 7.37 10.57 16.73; Si127 6.83 8.92 17.96; H128 5.60 10.51 16.91; H129 5.59 8.27 17.45; H130 7.71 7.72 18.22; C131 6.58 9.80 19.56; H132 6.16 9.12 20.30; H133 7.54 10.16 19.95; H134 5.91 10.66 19.46", "the path's end": "Hf97 8.27 9.33 14.81; Hf101 5.15 10.57 14.83; Hf107 11.27 10.84 15.03; O121 8.19 9.33 16.80; H124 6.13 10.34 17.17; Si127 9.04 8.55 17.95; H128 5.44 10.61 17.32; H129 8.11 8.08 19.01; H130 9.69 7.31 17.40; C131 10.36 9.62 18.70; H132 10.77 9.15 19.60; H133 11.20 9.77 18.01; H134 9.96 10.60 18.99"}, "run_times": ["search for the step's paths with the learned potential PET-MAD and D3(BJ) (134 atoms): 6,281 s on 16 vCPUs (AMD EPYC).", "first guesses at the step's saddles with the learned potential PET-MAD and D3(BJ) (134 atoms): 701 s on 16 vCPUs (AMD EPYC).", "searches for saddles and their ends with a learned potential, and not DFT, 3 runs (134 atoms): 31 to 372 s each on one shared H100.", "turning groups about their bonds, with no energies: 3 s on 4 vCPUs (AMD EPYC).", "relaxations with a learned potential, and not DFT, 2 runs (132 to 134 atoms): 38 to 51 s each on one shared H100.", "checks of the proposed structures with the learned potential PET-MAD and D3(BJ), 2 runs (134 atoms): 30 to 801 s each on 8 vCPUs (AMD EPYC, Intel Xeon).", "r²SCAN+rVV10 relaxation in VASP, with the learned potential PET-MAD choosing the steps, 11 runs (126 to 134 atoms): 690 to 1,478 s each on 32 vCPUs (AMD EPYC, Intel Xeon).", "r²SCAN+rVV10 single point in VASP, after a rough start in RPBE, 16 runs (126 to 134 atoms): 505 to 984 s each on 32 vCPUs (AMD EPYC, Intel Xeon).", "r²SCAN+rVV10 relaxation of a molecule in VASP, with the learned potential PET-MAD choosing the steps, 2 runs (2 to 8 atoms): 58 to 482 s each on 8 vCPUs (Intel Xeon).", "r²SCAN+rVV10 single point of a molecule in VASP, after a rough start in RPBE, 2 runs (2 to 8 atoms): 78 to 148 s each on 8 vCPUs (Intel Xeon).", "r²SCAN+rVV10 search for saddles and their ends in VASP, with the learned potential PET-MAD choosing the steps, 2 runs (134 atoms): 7,777 to 25,551 s each on 32 vCPUs (AMD EPYC).", "search for the lowest product with the learned potential PET-MAD and D3(BJ) (134 atoms): 561 s on 16 vCPUs (AMD EPYC).", "relaxations with the learned potential PET-MAD and D3(BJ) (132 atoms): 74 s on 16 vCPUs (Intel Xeon).", "rev-vdW-DF2 single point in VASP, after a rough start in RPBE, 7 runs (126 to 134 atoms): 774 to 1,171 s each on 16 vCPUs (AMD EPYC).", "RPBE single point in VASP, after a rough start in RPBE, 7 runs (126 to 134 atoms): 655 to 1,140 s each on 16 vCPUs (AMD EPYC).", "HSE06-D3(BJ) single point in VASP, after a rough start in RPBE, 7 runs (126 to 134 atoms): 1,568 to 5,774 s each on 32 vCPUs (AMD EPYC, Intel Xeon).", "rev-vdW-DF2 single point of a molecule in VASP, after a rough start in RPBE, 2 runs (2 to 8 atoms): 30 to 51 s each on 8 vCPUs (AMD EPYC).", "RPBE single point of a molecule in VASP, after a rough start in RPBE, 2 runs (2 to 8 atoms): 17 to 27 s each on 8 vCPUs (AMD EPYC).", "HSE06-D3(BJ) single point of a molecule in VASP, after a rough start in RPBE, 2 runs (2 to 8 atoms): 26 to 36 s each on 8 vCPUs (AMD EPYC).", "r²SCAN+rVV10 force constants by finite differences in VASP, 6 runs (126 to 134 atoms): 2,444 to 8,726 s each on 32 vCPUs (AMD EPYC, Intel Xeon).", "r²SCAN+rVV10 force constants by finite differences in VASP, 2 runs (2 to 8 atoms): 242 to 1,077 s each on 8 vCPUs (AMD EPYC)."]}